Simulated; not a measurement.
{"formula": "Pb5SnS6", "space_group": "C2/m", "property": "spin–orbit splittings at the band edges", "method": {"name": "r²SCAN with spin–orbit coupling", "program": "dft", "known_error": "In our tests on 11 semiconductors with no atom heavier than tellurium, r²SCAN's split-off energies were typically 5% under the measured ones (in Carrier and Wei, arXiv:cond-mat/0403409), while its gaps are usually too narrow, and its spin splittings have had only one test against measurement (Sakano et al., arXiv:1205.3005)."}, "notes": ["The bands, and so the gap, were made self-consistent with spin–orbit coupling, with no atom moved.", "The remaining notes are on the crystal's structure and ground state.", "Without spin–orbit coupling, the gap in r²SCAN+rVV10 of a compound of Pb, Bi or Po can be far wider than the real one, as it is in PbTe and Bi₂Te₃.", "With spin–orbit coupling a gap in r²SCAN+rVV10 is usually too narrow, so it needn't be nearer the real one than the gap without."], "values": {"r²SCAN_gap_without_the_coupling_eV": 0.34, "r²SCAN_gap_with_the_coupling_eV": 0.0}, "structure": {"cell": {"a": 7.249, "b": 12.552, "c": 7.246, "beta": 109.48}, "sites": [["Pb", "2a", 0, 0, 0], ["Pb", "4g", 0, 0.3328, 0], ["Pb", "4h", 0, 0.1667, 0.5], ["Sn", "2d", 0, 0.5, 0.5], ["S", "4i", 0.2548, 0, 0.7487], ["S", "8j", 0.2461, 0.3359, 0.7463]], "relaxed_in": "r²SCAN+rVV10", "starting_structure": "a calculated one from the Alexandria database"}, "ground_state": {"method": "r²SCAN+rVV10", "program": "dft", "energy_above_hull_meV_per_atom": 19, "magnetic_order": "none"}, "notes_on_the_results": {"notes": ["With the coupling any gap is under 0.05 eV in this functional, so there are no band edges to tell of.", "HSE06 with the coupling keeps a gap, of 0.11 eV."]}, "run_times": {"this_property": ["r²SCAN single point, 2 runs (12 atoms): 13 s (36 k-points) and 38 s (5×5×5 k-mesh) on 4 vCPUs (Intel Xeon).", "r²SCAN single point with band energies (12 atoms, 80 k-points, bands at 150 k-points): 11 s on 16 vCPUs (Intel Xeon).", "r²SCAN single point with band energies (12 atoms, 80 k-points, bands at 18 k-points): 24 s on 4 vCPUs (Intel Xeon).", "r²SCAN+SOC single point with band energies (12 atoms, 60 k-points, with a search for the band edges over many further k-points): 19 s on 16 vCPUs (Intel Xeon).", "Together these used 13 vCPU-minutes."]}}